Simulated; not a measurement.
{"step": "CH3* + O* → CH2* + OH*", "face": "Ir(100)", "about": "Part of a network of reactions for the thermal atomic layer deposition of Ir on itself. The slab was cut from the crystal at rev-vdW-DF2's lattice (a = 3.859 Å), and is 7.7 Å thick, with its lowest 60% of atoms held. In rev-vdW-DF2 its surface energy is 22% above that of the lowest face that was tried, (111). In rev-vdW-DF2's tests of this slab with Cl, CO and an adatom, a finer k-mesh than the energies' moved an energy of adsorption by up to 0.009 eV (0.5%), a wider cell (where the site was the same) by 0.02 eV (0.9%), and more held layers by 0.06 eV (3.3%), where the percentages are of those energies' mean size. This face is as it was cut. A real clean Ir(100) takes on a denser, nearly hexagonal top layer, which many adsorbates undo, and which wasn't calculated.", "method": "Plane-wave PAW DFT in our DFT code. rev-vdW-DF2 made the structures and vibrations, from starts that learned potentials proposed, and r²SCAN+rVV10, optB88-vdW and RPBE are single points on those structures. optB88-vdW is close kin to rev-vdW-DF2, so their agreement shows little, and RPBE has no dispersion, so it binds large fragments too weakly. A star marks what is adsorbed. Each fragment is alone in its cell on a clean face, where a film that grows is crowded and rough. Energies are electronic, with no zero-point energy unless they say so. The slab is Ir80, with its lowest 48 atoms held, in a cell of 1.19 nm² by 22.5 Å, with a dipole correction. Its k-mesh is 2×2 shifted for structures and 3×3 shifted for energies, which are extrapolated from a Gaussian smearing of 0.2 eV. Each energy had a search for lower electronic states. rev-vdW-DF2's also tested for a magnet, and the other methods have spin only where it found one. Wavenumbers are with the slab held still, so by the reduced mass the stretch of a bond to one of its atoms is too low, by up to about half where that atom is much the lighter. Reactants and products are each at their lowest found, and apart, from runs that aren't among those timed here. Atoms count as bonded within 1.22 times the sum of their covalent radii plus 0.1 Å, and hollows of different stacking aren't told apart.", "search": "The learned potential PET-MAD began 18 scans and 40 guesses with the bonds half made, and refined the lowest, which it also tried at 24 other places. Another learned potential climbed from 32 copies of the lowest tops. DFT tried 1 of the lowest paths, and a lower one may exist. Moves between sites and conformers are taken to be faster than the step. One calculator jumped between all these structures, which is the likely cause of any warning on its trajectory's energy.", "known_errors": ["Against 15 barriers of small molecules on Ru, Rh, Ir and NiAl, derived from measurements (three are those of functionals that match molecular beams, one of them RPBE), the mean absolute error was 0.41 eV (46% of the mean size) in rev-vdW-DF2, 0.50 (55%) in r²SCAN+rVV10, 0.35 (39%) in optB88-vdW and 0.16 (18%) in RPBE. On average rev-vdW-DF2 put the 7 from the gas 0.56 eV (77%) too low, the 5 splittings on the surface 0.29 eV (31%) too low and the 3 recombinations 0.28 eV (22%) too high. In rev-vdW-DF2, 29 differences between them of over 0.2 eV (0.87 on average) were 58% off, and 86% had the right sign. So rev-vdW-DF2 missed our pass mark (0.2 eV and 25%, with differences under 50% off and 85% right in sign). RPBE met it. Trends between faces are barely tested. No measured case had a halogen, a precursor or a large ligand, or was on Mo or a silicide.", "A random 162 steps were searched again on PET-MAD alone, about three times as hard and from another seed. In rev-vdW-DF2 its top was over 0.1 eV lower (about 14% of a typical barrier) in 24, and that much higher in 11. Only 10 of the lower ones were converged saddles that lead to the products, and those were at most 0.5 eV lower.", "As a test of the program alone, VASP made r²SCAN+rVV10 single points on the same structures for 1099 steps of smaller fragments without spin. Its barriers differed from our DFT code's by a mean 0.004 eV (0.6% of their mean size), and by at most 0.03."], "outcome": "The top is a saddle that was converged on DFT's forces, with a negative curvature along its mode. DFT relaxations from its two sides gave the structures before and after it. Those could stop at 0.05 eV/Å, so either may be a shelf and no true minimum.", "top_above_the_reactants_eV": {"rev-vdW-DF2": 0.77, "r²SCAN+rVV10": 0.83, "optB88-vdW": 0.83, "RPBE": 0.87, "range": "0.10 eV, 12% of their mean size (0.06 eV without RPBE)"}, "reaction_energy_eV": {"rev-vdW-DF2": -0.43, "r²SCAN+rVV10": -0.47, "optB88-vdW": -0.43, "RPBE": -0.43, "range": "0.04 eV, 9% of their mean size (0.04 eV without RPBE)", "signs": "agree"}, "rates": {"about": "By transition-state theory, at kT/h over the highest in free energy of the top and the two sides, with no tunnelling, diffusion or count of equivalent paths. Where two fragments meet, a constant is per site, and is to be multiplied by both coverages. The adsorbate's atoms vibrate harmonically on a rigid slab, with imaginary modes and those under 50 cm⁻¹ raised to that, which understates the entropy of what is loosely bound.", "°C": [200, 300, 400], "forward": {"rev-vdW-DF2_zero_point_change_to_the_top_eV": -0.12, "rev-vdW-DF2_prefactor_over_the_top_at_300_°C_per_s": "5.2e+12", "log10_rate_constant_per_s": {"rev-vdW-DF2": [5.8, 7.0, 7.9], "r²SCAN+rVV10": [5.2, 6.5, 7.5], "optB88-vdW": [5.2, 6.5, 7.5], "RPBE": [4.7, 6.2, 7.2], "range": [1.1, 0.8, 0.7], "range_without_RPBE": [0.6, 0.5, 0.4]}}, "backward": {"rev-vdW-DF2_zero_point_change_to_the_top_eV": -0.18, "rev-vdW-DF2_prefactor_over_the_top_at_300_°C_per_s": "7.0e+12", "log10_rate_constant_per_s": {"rev-vdW-DF2": [1.9, 3.8, 5.2], "r²SCAN+rVV10": [0.9, 3.0, 4.5], "optB88-vdW": [1.3, 3.4, 4.8], "RPBE": [0.8, 3.0, 4.5], "range": [1.1, 0.8, 0.7], "range_without_RPBE": [1.0, 0.8, 0.7]}}}, "in_rev-vdW-DF2": {"apart": {"CH3*": "C to 2 Ir; H to 1 Ir", "O*": "O to 2 Ir", "CH2*": "C to 2 Ir", "OH*": "O to 2 Ir"}, "along_the_path": {"before": {"eV_against_the_top_on_the_structures_mesh": -0.86, "parting_C1–H4_Å": 1.21, "forming_H4–O5_Å": 3.06, "bonded": "C to 2 Ir; H to 1 Ir; O to 2 Ir"}, "top": {"eV_against_the_top_on_the_structures_mesh": 0.0, "parting_C1–H4_Å": 1.32, "forming_H4–O5_Å": 1.36, "bonded": "C to 2 Ir; O to 2 Ir"}, "after": {"eV_against_the_top_on_the_structures_mesh": -1.11, "parting_C1–H4_Å": 2.38, "forming_H4–O5_Å": 0.98, "bonded": "C to 2 Ir; O to 2 Ir"}}, "at_the_top": {"bonds_to_the_slab_Å": {"C1–Ir(s)": [2.09, 2.24], "O5–Ir(s)": [1.99, 2.0]}, "own_bonds_Å": {"C1–H2": 1.1, "C1–H3": 1.11, "C1–H4": 1.32}, "bader_charge_e": -0.78, "bader_charges_e": {"C1": -0.5, "H2": 0.07, "H3": 0.12, "H4": 0.37, "O5": -0.84}, "work_function_eV": {"clean": 5.81, "with_it": 5.55}, "d_band_centre_of_the_bonded_atoms_when_clean_eV": -2.02, "largest_move_of_a_slab_atom_Å": 0.13, "wavenumbers_cm-1": "1456i 160 240 355 379 441 479 542 586 826 1077 1246 1446 2860 2992", "structure_Å": "C1 0.00 0.00 1.72; H2 -0.38 -0.87 2.27; H3 0.69 0.51 2.43; H4 -0.44 1.25 1.73; O5 -0.19 2.56 1.46; Ir(s) -1.52 -0.06 0.08; Ir(s) 1.24 -0.10 0.05; Ir(s) -1.61 2.72 0.07; Ir(s) 1.27 2.69 0.10"}}, "notes_on_the_results": {"doubts": ["The minimum just before the top, with the reactants side by side, lies 0.11 eV below them apart, so the barrier from there is that much higher."]}, "run_times": ["a search for a fragment's poses with the learned potential PET-MAD (84 atoms): 113 s on 16 vCPUs (AMD EPYC).", "a search for a step's saddles with the learned potential PET-MAD (85 atoms): 1,957 s on 16 vCPUs (AMD EPYC).", "rev-vdW-DF2 search for a saddle and its ends in our DFT code, with the learned potential PET-MAD choosing the steps (85 atoms): 1,555 s on 16 vCPUs (Intel Xeon).", "rev-vdW-DF2 relaxation of a slab in our DFT code (80 atoms): 58 s on 16 vCPUs (Intel Xeon).", "rev-vdW-DF2 single point on a slab in our DFT code, with a search for lower electronic states, 3 runs (80 to 85 atoms): 42 to 414 s each on 16 vCPUs (AMD EPYC).", "r²SCAN+rVV10 single point on a slab in our DFT code, with a search for lower electronic states, 2 runs (80 to 85 atoms): 184 to 427 s each on 16 vCPUs (AMD EPYC, Intel Xeon).", "optB88-vdW single point on a slab in our DFT code, with a search for lower electronic states, 2 runs (80 to 85 atoms): 88 to 99 s each on 16 vCPUs (Intel Xeon).", "RPBE single point on a slab in our DFT code, with a search for lower electronic states, 2 runs (80 to 85 atoms): 84 to 98 s each on 16 vCPUs (Intel Xeon).", "searches for saddles and their ends with a learned potential, and not DFT (85 atoms): 5 s on one shared H100.", "rev-vdW-DF2 force constants of an adsorbate by finite differences in our DFT code (85 atoms): 1,210 s on 16 vCPUs (Intel Xeon)."]}